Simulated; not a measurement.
{"formula": "BaGa2O4", "space_group": "Cc", "property": "band gap", "method": {"name": "HSE06, without phonons or spin–orbit coupling, but for the values that name the coupling", "program": "dft"}, "notes": ["Coordinates of k are in the reciprocal axes of the conventional cell."], "values": {"band_gap_eV": 4.68, "gap_type": "indirect, but nearly direct", "valence_top_at": "zone-boundary point k = (0, 1, 0)", "conduction_bottom_at": "Γ", "least_direct_gap_eV": 4.7, "least_direct_gap_at": "Γ", "band_gap_with_spin_orbit_eV": 4.67}, "structure": {"cell": {"a": 7.554, "b": 13.227, "c": 5.887, "beta": 129.23}, "sites": [["Ba", "4a", 0, 0.1265, 0], ["Ga", "4a", 0.113, 0.4338, 0.7511], ["Ga", "4a", 0.3216, 0.2206, 0.8103], ["O", "4a", 0.1031, 0.2457, 0.4134], ["O", "4a", 0.2318, 0.4835, 0.5756], ["O", "4a", 0.2293, 0.3115, 0.9551], ["O", "4a", 0.3121, 0.0928, 0.9348]], "relaxed_in": "r²SCAN", "starting_structure": "a calculated one from the Alexandria database"}, "ground_state": {"method": "r²SCAN", "program": "dft", "energy_above_hull_meV_per_atom": 58, "band_gap_eV": 3.58, "magnetic_order": "none"}, "notes_on_the_results": {"notes": ["The gap with spin–orbit coupling is HSE06's, less the 0.01 eV that the coupling takes from the gap in r²SCAN on this structure.", "The remaining notes are on the crystal's structure and ground state.", "The crystal lies 58 meV per atom above another structure of this formula, one built by analogy with a form of BaFe₂O₄, in space group Cmc2_1."], "on_the_method": {"known_error": "In our tests on crystals other than halides to which it gave 4 to 6 eV, HSE06 missed 14 measured band gaps by 0.4 eV on average, nearly always too narrow, and 28 edges of absorption by as much, either way."}}, "run_times": {"this_property": ["HSE06 single point with band energies (14 atoms, 24 k-points, bands at 3 k-points): 24 s on 16 vCPUs (AMD EPYC).", "r²SCAN+SOC single point with band energies (14 atoms, 36 k-points, with a search for the band edges over many further k-points): 42 s on 16 vCPUs (AMD EPYC).", "Together these used 18 vCPU-minutes.", "Of these, the runs added for a study of the band edges with spin–orbit coupling (methods run: r²SCAN+SOC) used 11 vCPU-minutes.", "A calculation may also rest on runs that weren't added for it."]}}